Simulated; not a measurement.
{"formula": "LiSrRuF6", "space_group": "P312", "property": "orbital make-up of the electronic states", "method": {"name": "r²SCAN, with Löwdin's projections of the states", "program": "our DFT code", "known_error": "In our tests on 61 crystals, our DFT code and VASP agreed within 0.05 eV on a centre and 1 point on a share nine times in ten, but another choice of orbitals often changes a share by 10 to 60% of itself, and typically moves a centre by 0.1 eV, or by 0.3 for an early metal's d and 0.7 for a metal's p."}, "notes": ["Our DFT code projects the states on free atoms' orbitals, made orthogonal by Löwdin's method, and our own script averages over energy, so counts and shares are approximate.", "A shell's centre is the mean energy of the middle 80% of its filled states, over all its element's atoms, and its marks are the means around their 10% and 90% points. Its count includes its share of the bonds, so a formally empty shell has one too.", "What a shell has below the lowest energy that is counted, as in the 2s bands of N, O and F, is left out, so its count can be short.", "Energies are from the valence-band top, and states are counted down to −12 eV. A shell may have gaps between its marks, so its centre is a mean and needn't be a level. Weight in a distant band can pull a mark far out, and the centre too.", "The shares of the highest filled and the lowest empty state are means over any states that are degenerate with them. Those within 0.3 eV can differ, since a flatter band nearby can outweigh that state.", "The rest of the states lies in shells that aren't named, such as most elements' outer s, or in no orbital, as between the atoms. Most metals' empty p shells aren't projected on, so their neighbours' counts and shares take in part of that weight.", "The empty d shell of Sr is projected on for the shares, and not for the counts.", "The d shell of Sr is wide enough to take in part of the neighbours' states, so its weight in the filled states can be too high.", "The remaining notes are on the crystal's structure and ground state.", "r²SCAN can choose the wrong magnetic order, or give one to a crystal that really has none."], "caution": "The crystal's structure or ground state is in some doubt; see the notes after the results.", "values": {"filled_shells": {"Ru 4d": {"electrons_per_atom": 6.0, "centre_eV": -2.36, "lower_mark_eV": -6.8, "upper_mark_eV": 0.0}, "F 2p": {"electrons_per_atom": 5.7, "centre_eV": -5.32, "lower_mark_eV": -6.7, "upper_mark_eV": -4.3}}, "shares_within_0.3_eV_of_the_valence_band_top_percent": {"Ru 4d": 81, "F 2p": 18, "the rest": 1}, "shares_within_0.3_eV_of_the_conduction_band_bottom_percent": {"Ru 4d": 85, "F 2p": 13, "the rest": 1}, "shares_of_the_highest_filled_state_percent": {"Ru 4d": 80, "F 2p": 19, "the rest": 1}, "shares_of_the_lowest_empty_state_percent": {"Ru 4d": 87, "F 2p": 11, "Sr 4d": 1, "the rest": 1}, "other_spins_edge_below_the_valence_band_top_eV": 0.41, "other_spins_edge_above_the_conduction_band_bottom_eV": 1.56, "top_and_bottom_have_opposite_spins": false}, "structure": {"cell": {"a": 5.264, "c": 5.258}, "sites": [["Li", "1a", 0, 0, 0], ["Sr", "1d", "1/3", "2/3", 0.5], ["Ru", "1e", "2/3", "1/3", 0], ["F", "6l", 0.3395, 0.0272, 0.7898]], "relaxed_in": "r²SCAN", "starting_structure": "a calculated one from the Alexandria database"}, "ground_state": {"method": "r²SCAN", "program": "our DFT code", "energy_above_hull_meV_per_atom": 43, "magnetic_order": "ferromagnetic", "kind_of_order_is_decided_in_this_method": false}, "notes_on_the_results": {"notes": ["The remaining notes are on the crystal's structure and ground state.", "The magnetic order is undecided, since the lowest states are too close to rank with confidence.", "Without a U, the gap in r²SCAN of a compound with moments on an open d shell can be several times too narrow.", "The ground state leaves out spin–orbit coupling, which is strong on Ru, and can change or remove the moments, and with them the order and any gap."]}, "run_times": {"this_property": ["Our DFT code, r²SCAN single point with density of states, 2 runs (9 atoms, 294 k-points, 1,584-point k-mesh for the density of states, spin-polarised): 32 to 52 s each on 16 vCPUs (Intel Xeon).", "Of these, the runs added for the analysis of the shells (methods run: r²SCAN) used 8.5 vCPU-minutes.", "Of these, the runs added for the analysis of the band edges (methods run: r²SCAN) used 14 vCPU-minutes.", "A calculation may also rest on runs that weren't added for it."]}}